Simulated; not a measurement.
{"formula": "Sr2TiMoO6", "space_group": "C2/m", "property": "relaxed structure and formation energy", "method": {"name": "r²SCAN+U (U = 1.4 eV on Ti and 2.7 eV on Mo)", "program": "dft", "known_error": "On oxides and halides with a U in our tests, it missed measured formation enthalpies by 0.03 eV per atom and volumes by 1% on average. Its competing phases and elements may have used any of our builds. Put on one zero, their energies agreed within 0.13 meV per atom in nine of ten, but about one magnetic run in fifty ended in another state."}, "notes": ["The hull is built from a list of measured and predicted phases of these elements, in the same method. Most of those were relaxed by a learned potential and then loosely by DFT, which in a few left the potential's cell as it was.", "The energies of the metals with a U, and of O₂, F₂ and Cl₂, each have a shift that is fitted to measured formation enthalpies.", "A label such as O1 counts that element's sites, in the structure's order.", "The crystal's structure is within 0.1 Å of space group I4/m.", "The formation energy is relative to fcc Sr (ferromagnetic in r²SCAN, unlike the real metal; the moments lower that metal by about 8 meV per Sr atom), Ti's fitted energy, Mo's fitted energy and O₂'s fitted energy.", "Its gap is called direct or indirect in the zone of the magnetic cell, which is twice as large as the crystal's primitive cell and folds its bands.", "The gap in r²SCAN+U may be too narrow, but a U on Mo or W can also open a gap in a crystal that is really a metal.", "r²SCAN+U can choose the wrong magnetic order, or give one to a crystal that really has none.", "With a U, an order of the d orbitals can distort a crystal far more than it really does."], "caution": "Some of these results are doubtful; see the notes after them.", "structure": {"cell": {"a": 7.855, "b": 7.92, "c": 5.582, "beta": 134.39}, "sites": [["Sr", "4g", 0, 0.2508, 0], ["Ti", "2c", 0, 0, 0.5], ["Mo", "2d", 0, 0.5, 0.5], ["O", "4h", 0, 0.2482, 0.5], ["O", "4i", 0.2149, 0, 0.4334], ["O", "4i", 0.2739, 0, 0.9834]], "relaxed_in": "r²SCAN+U (U = 1.4 eV on Ti and 2.7 eV on Mo)", "before_relaxation": {"source": "a calculated one from the Materials Project", "space_group": "I4/m", "cell": {"a": 5.674, "c": 7.974}, "sites": [["Sr", "4d", 0, 0.5, 0.25], ["Ti", "2a", 0, 0, 0], ["Mo", "2b", 0, 0, 0.5], ["O", "4e", 0, 0, 0.2474], ["O", "8h", 0.2208, 0.2643, 0]]}}, "values": {"formation_energy_eV_per_atom": -3.04, "energy_above_hull_meV_per_atom": 8, "band_gap_eV": 0.51, "gap_is_direct": false, "least_direct_gap_eV": 0.62, "density_g_per_cm3": 5.55, "volume_Å3_per_atom": 12.41, "magnetic_order": "antiferromagnetic", "kind_of_order_is_decided_in_this_method": true, "net_moment_μB_per_formula_unit": 0.0, "dimensions_of_bonding": 3, "is_polar": false, "nearest_neighbours_Å": {"Ti–O": 1.95, "Mo–O": 1.99, "Sr–O": 2.61}, "neighbours": {"Sr": "12 O at 2.61 to 3.00 Å [SrO₁₂ cuboctahedron]", "Ti": "6 O (2 at 1.95 and 4 at 1.97 Å) [TiO₆ octahedron]", "Mo": "6 O (2 at 1.99, 2 at 2.00 and 2 at 2.07 Å) [MoO₆ octahedron]", "O1": "1 Ti at 1.97 Å, 1 Mo at 1.99 Å (Ti–O–Mo 180°) and 4 Sr (2 at 2.79 and 2 at 2.81 Å)", "O2": "1 Ti at 1.97 Å, 1 Mo at 2.00 Å (Ti–O–Mo 165°) and 4 Sr (2 at 2.63 and 2 at 3.00 Å)", "O3": "1 Ti at 1.95 Å, 1 Mo at 2.07 Å (Ti–O–Mo 166°) and 4 Sr (2 at 2.61 and 2 at 2.98 Å)"}, "shortest_distances_of_other_pairs_Å": {"Sr–Mo": 3.42, "Sr–Ti": 3.43, "Sr–Sr": 3.93, "Ti–Mo": 3.93}, "lowest_mixture_of_other_formulas": [{"formula": "SrMoO3", "space_group": "P-1", "share_of_atoms": 0.5, "formation_energy_eV_per_atom": -2.637, "structure_is_from": "the Materials Project"}, {"formula": "SrTiO3", "space_group": "I4/mcm", "share_of_atoms": 0.5, "formation_energy_eV_per_atom": -3.459, "structure_is_from": "the Materials Project"}], "energy_above_that_mixture_meV_per_atom": 8}, "notes_on_the_results": {"notes": ["DFT reaches this structure both by itself and after a learned potential has taken the relaxation's first steps. Its relaxation looked for no distortion of lower symmetry, except any that an order of spins or orbitals brings. A separate calculation of its harmonic phonons, in the same method, gave an imaginary mode. That may mean that the crystal would distort at 0 K, but in a metal or a magnet it can also be only an error of that calculation. These values are for the structure as given.", "The crystal's relaxation began in space group I4/m with 10 atoms in the primitive cell, and didn't keep that symmetry.", "Through its 12 O, Sr shares faces with 6 Sr, 4 Ti and 4 Mo, and corners with 12 Sr. Through its 6 O, Ti shares faces with 8 Sr, and corners with 6 Mo. Through its 6 O, Mo shares faces with 8 Sr, and corners with 6 Ti.", "Another structure of this formula, one built by analogy with a form of Sr₂FeTiO₆, in space group P4/mmm, lies 3 meV per atom above the crystal, which counts as a tie, and has nearly the same volume.", "Occupations of the d shells' natural orbitals, out of 1 for each spin, with U = 2.7 eV on Mo and 1.4 eV on Ti: Ti, 0.29, 0.28, 0.21, 0.20, 0.17 in both spins; Mo, majority 0.96, 0.95, 0.37, 0.33, 0.30 and minority 0.33, 0.32, 0.23, 0.20 × 2.", "The electrons with a U may settle in several states, and this is the lowest that a search found in this cell. The orbitals with a U have less symmetry than the starting structure, and the atoms were free to follow."]}, "run_times": {"relaxation_and_ground_state": ["r²SCAN+U single point, 2 runs (10 atoms, 4×4×4 k-mesh, spin-polarised): 14 to 69 s each on 4 vCPUs (AMD EPYC).", "r²SCAN+U search for the lowest filling of the orbitals, 5 runs (spin-polarised, light settings): from 24 s (20 atoms, 16 k-points) to 2.2 min (10 atoms, 3×3×3 k-mesh) on 4 vCPUs (AMD EPYC), summing to 8.3 min.", "r²SCAN+U single point, 22 runs: from 12 s to 45 s (both of those: 10 atoms, 4×4×4 k-mesh, spin-polarised) on 4 vCPUs (AMD EPYC), summing to 7.2 min.", "r²SCAN+U single point, 6 runs (20 atoms, spin-polarised): from 15 s to 37 s (both of those: 108 k-points, light settings) on 16 vCPUs (AMD EPYC), summing to 2.0 min.", "r²SCAN+U relaxation, 6 runs (spin-polarised): from 9 s (10 atoms, 5×5×5 k-mesh, 2 steps) to 48 s (10 atoms, 7×7×7 k-mesh, 13 steps) on 16 vCPUs (AMD EPYC), summing to 2.5 min.", "r²SCAN+U single point with band energies, 2 runs (20 atoms, 150 k-points, spin-polarised): 24 s (bands at 42 k-points) and 44 s (bands at 162 k-points) on 16 vCPUs (AMD EPYC).", "Together these used 2.6 vCPU-hours."]}}